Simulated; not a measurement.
{"formula": "CmAsO3", "space_group": "P2_1/m", "property": "electric field gradients and quadrupole couplings", "method": {"name": "r²SCAN", "program": "dft", "known_error": "In our tests on 74 crystals, none a known magnet or with a U, 83 quadrupole couplings lay typically 10% from the measured ones, but small ones can be far off, and in four salts with nearly degenerate d orbitals Fe's Mössbauer splittings were mostly 1.6 to 3 times too large."}, "notes": ["The gradients are for atoms at rest. Vzz is the tensor's principal value of largest size. A coupling is the size of eQVzz/h, for the isotope's tabulated quadrupole moment Q (Stone, IAEA, INDC(NDS)-0833, 2021). A site's number counts its element's sites in the structure's order.", "Spin–orbit coupling is left out, which can move the gradients at and beside Cm. In our tests it moved some heavy elements' by next to nothing, and Bi's in Bi₂Se₃ by over half.", "The gradients are those of the magnetic state, whose order, uneven filling of the orbitals or slight distortion can give a site a gradient or an asymmetry that the structure's symmetry forbids. Where it makes a site's atoms differ, the largest is given. An NQR line leaves out the hyperfine field of that order, which would split it.", "The remaining notes are on the crystal's structure and ground state.", "Nearly all the compounds of Cm from which the hull is built are copies of like elements' compounds, so a missing competing phase is likelier than usual.", "The gap in r²SCAN is typically 20 to 30% too narrow, by our tests.", "r²SCAN can choose the wrong magnetic order, or give one to a crystal that really has none."], "values": {"sites": {"Cm": {"Vzz_1e21_V_per_m2": null}, "As": {"Vzz_1e21_V_per_m2": -26.9, "asymmetry": 0.12, "Vzz_axis": "at 64° to its shortest bond (to O)", "isotope": "75As", "quadrupole_coupling_size_MHz": 202, "highest_NQR_line_MHz": 101}, "O1": {"Vzz_1e21_V_per_m2": 7.65, "asymmetry": 0.43, "isotope": "17O", "quadrupole_coupling_size_MHz": 4.73, "highest_NQR_line_MHz": 1.37}, "O2": {"Vzz_1e21_V_per_m2": 8.36, "asymmetry": 0.08, "isotope": "17O", "quadrupole_coupling_size_MHz": 5.17, "highest_NQR_line_MHz": 1.55}}}, "structure": {"cell": {"a": 4.369, "b": 5.249, "c": 6.045, "beta": 104.97}, "sites": [["Cm", "2e", 0.1604, 0.25, 0.2977], ["As", "2e", 0.4175, 0.25, 0.8563], ["O", "2e", 0.8282, 0.25, 0.8817], ["O", "4f", 0.3016, 0.4986, 0.6547]], "relaxed_in": "r²SCAN", "starting_structure": "a guess, made by putting other elements into another crystal's structure, with its cell estimated from like compounds, by learned potentials and a fit to DFT's volumes"}, "ground_state": {"method": "r²SCAN", "program": "dft", "energy_above_hull_meV_per_atom": 7, "magnetic_order": "antiferromagnetic"}, "notes_on_the_results": {"notes": ["In 10²¹ V/m², Vzz comes out as +20.2 (asymmetry 0.64) at Cm. That isn't given as a value, since the f shell may be partly filled, and this calculation can't be relied on for which of its orbitals are filled.", "By Löwdin's projections, As's p orbital along the axis of Vzz holds 1.01 electrons, and the two across it 0.63 each on average. These counts move charge from anions to cations, so they compare only between sites with like neighbours, and to about 0.03 electron. In our tests such counts followed large changes of a gradient, but not always those of about 10%."]}, "run_times": {"this_property": ["r²SCAN single point with electric field gradients (10 atoms, 280 k-points, spin-polarised): 51 s on 16 vCPUs (Intel Xeon).", "r²SCAN single point (10 atoms, 280 k-points, spin-polarised): 37 s on 16 vCPUs (Intel Xeon).", "Together these used 23 vCPU-minutes."]}}